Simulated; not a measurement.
{"formula": "Ag2AuPS4", "space_group": "Fmm2", "property": "Raman spectrum", "method": {"name": "harmonic modes at Γ, from force constants, Born charges and Raman tensors by perturbation theory in r²SCAN, with Placzek's formula for a powder's areas at 532 nm and 300 K, off resonance", "program": "The DFT code, with our own scripts for the modes, their symmetries and their areas", "known_error": "In our tests on 40 insulators, half of 110 measured Raman lines were met within 1.4%, and nine in ten within 7%; the line of largest area was the one that is measured strongest in 8 of 10 crystals (whose spectra we took from memory), and no efficiency was set against a measured one."}, "notes": ["Strongest means of largest area. Widths aren't calculated, and a narrow line may stand taller.", "A mode whose frequency is imaginary or zero has no Raman strength.", "Only a few kinds of bond are examined in naming a mode's motion, so it may also stretch others.", "A negative frequency is an imaginary one.", "Stability away from Γ wasn't calculated.", "The values leave out spin–orbit coupling.", "The remaining notes are on the crystal's structure and ground state.", "r²SCAN puts Cu's and Ag's filled d levels too high, so such a compound's gap is typically 0.6 to 1.1 eV too narrow, and can close."], "caution": "Some of these results are doubtful; see the notes after them.", "structure": {"cell": {"a": 7.624, "b": 8.715, "c": 10.742}, "sites": [["Ag", "8b", 0.25, 0.25, 0], ["Au", "4a", 0, 0, 0.1752], ["P", "4a", 0, 0, 0.7515], ["S", "8c", 0, 0.2011, 0.8431], ["S", "8d", 0.2063, 0, 0.6175]], "relaxed_in": "r²SCAN", "starting_structure": "a calculated one from the Alexandria database"}, "values": {"lines_allowed_by_symmetry": 21, "strongest_line_cm-1": 408, "strongest_line_percent_of_area": 27, "strongest_line_efficiency_1e-9_per_cm_per_sr": 2900, "total_efficiency_1e-9_per_cm_per_sr": 11000, "lines": [{"frequency_cm-1": -18, "symmetry": "B2", "area_percent_of_strongest": null, "kinetic_energy_and_motion": "Ag 66%, S 17%, Au 17%"}, {"frequency_cm-1": 17, "symmetry": "B1", "area_percent_of_strongest": null, "kinetic_energy_and_motion": "Ag 47%, Au 38%"}, {"frequency_cm-1": 40, "symmetry": "A2", "area_percent_of_strongest": null, "kinetic_energy_and_motion": "Ag 93%"}, {"frequency_cm-1": 41, "symmetry": "B2", "area_percent_of_strongest": null, "kinetic_energy_and_motion": "Au 45%, Ag 44%"}, {"frequency_cm-1": 57, "symmetry": "A1", "area_percent_of_strongest": 18, "kinetic_energy_and_motion": "Au 61%, Ag 32%"}, {"frequency_cm-1": 75, "symmetry": "B1", "area_percent_of_strongest": 5, "kinetic_energy_and_motion": "Ag 90%"}, {"frequency_cm-1": 82, "symmetry": "B2", "area_percent_of_strongest": 48, "kinetic_energy_and_motion": "S 50%, Ag 31%, P 15%"}, {"frequency_cm-1": 137, "symmetry": "A1", "area_percent_of_strongest": 15, "kinetic_energy_and_motion": "S 52%, Ag 30%, P 16%; shifts PS₄ groups"}, {"frequency_cm-1": 145, "symmetry": "B1", "area_percent_of_strongest": 17, "kinetic_energy_and_motion": "S 62%, Ag 22%"}, {"frequency_cm-1": 193, "symmetry": "B2", "area_percent_of_strongest": "<1", "kinetic_energy_and_motion": "S 78%, Ag 17%; turns PS₄ groups"}, {"frequency_cm-1": 210, "symmetry": "A2", "area_percent_of_strongest": 5, "kinetic_energy_and_motion": "S 99%; turns PS₄ groups"}, {"frequency_cm-1": 219, "symmetry": "A1", "area_percent_of_strongest": 17, "kinetic_energy_and_motion": "S 91%; bends PS₄ groups"}, {"frequency_cm-1": 264, "symmetry": "A2", "area_percent_of_strongest": 19, "kinetic_energy_and_motion": "S 94%; bends PS₄ groups"}, {"frequency_cm-1": 268, "symmetry": "B1", "area_percent_of_strongest": 12, "kinetic_energy_and_motion": "S 60%, P 25%; stretches Au–S"}, {"frequency_cm-1": 274, "symmetry": "B1", "area_percent_of_strongest": 22, "kinetic_energy_and_motion": "S 89%"}, {"frequency_cm-1": 275, "symmetry": "B2", "area_percent_of_strongest": 49, "kinetic_energy_and_motion": "S 84%; bends PS₄ groups"}, {"frequency_cm-1": 337, "symmetry": "A1", "area_percent_of_strongest": 31, "kinetic_energy_and_motion": "S 90%; bends PS₄ groups"}, {"frequency_cm-1": 408, "symmetry": "A1", "area_percent_of_strongest": 100, "kinetic_energy_and_motion": "S 98%; stretches P–S symmetrically"}, {"frequency_cm-1": 412, "symmetry": "B1", "area_percent_of_strongest": 7, "kinetic_energy_and_motion": "P 54%, S 45%; stretches P–S antisymmetrically"}, {"frequency_cm-1": 500, "symmetry": "A1", "area_percent_of_strongest": 2, "kinetic_energy_and_motion": "P 57%, S 43%; stretches P–S antisymmetrically"}, {"frequency_cm-1": 563, "symmetry": "B2", "area_percent_of_strongest": "<1", "kinetic_energy_and_motion": "P 63%, S 37%; stretches P–S antisymmetrically"}], "optical_modes_by_where_symmetry_allows_them": {"Raman": "3A2", "Raman and infrared": "6A1 + 6B1 + 6B2"}, "mean_electronic_permittivity": 6.89}, "ground_state": {"method": "r²SCAN", "program": "dft", "energy_above_hull_meV_per_atom": 59, "magnetic_order": "none"}, "notes_on_the_results": {"notes": ["Its lines under 50 cm⁻¹ aren't counted among the strongest, in the shares or in the efficiencies. They lie close to the laser's own line, and their areas go nearly as the inverse square of an unsure frequency. As calculated, and in percent of the strongest line above 50 cm⁻¹, those areas are 8 at 17, 13 at 40 and 20 at 41 cm⁻¹.", "In the vibration at 408 cm⁻¹, with the largest move of an atom taken as 0.1 Å, the first-order changes of length include +0.05 to +0.11 Å for P–S (2.01 to 2.13 Å long, and changing most at 2.13), −0.08 Å for Au–S (2.32 Å long) and −0.03 Å for Ag–S (2.54 to 2.58 Å long).", "For the three strongest lines above 50 cm⁻¹, the sites with at least 15% of the kinetic energy are: S2 (67%) and S1 (30%) in the A1 line at 408 cm⁻¹; S2 (58%) and S1 (27%) in the B2 line at 275 cm⁻¹; S1 (49%), Ag (31%) and P (15%) in the B2 line at 82 cm⁻¹. An element's sites are numbered in the structure's order.", "With a least direct gap of only 1.74 eV in r²SCAN, the Raman strengths are rough, and in our test a gap of 1.2 eV gave ZnO the wrong strongest line. They grow fast as a gap narrows, so any error in the gap shows in them, and a laser of 2.33 eV that is near the real gap, or above it, gives other strengths, by resonance.", "The lowest frequency is too near zero to tell whether the crystal would distort, since for such a vibration a real one under 20 cm⁻¹ can't be told from an imaginary one.", "Polar modes are given at their transverse frequencies, with only the Raman area that is scattered within about 15 cm⁻¹ of those. Their longitudinal and oblique waves scatter at other frequencies, up to 595 cm⁻¹, and are left out of the lines, the total and the shares."]}, "run_times": {"this_property": ["r²SCAN DFPT Γ-point phonons, permittivity and Born charges with their ground state (8 atoms, 105 k-points, further k-points of its own for the field's response): 54 s on 16 vCPUs (Intel Xeon).", "r²SCAN DFPT Γ-point phonons with their ground state (8 atoms, 384 k-points): 78 s on 16 vCPUs (Intel Xeon).", "r²SCAN DFPT Raman tensors and χ⁽²⁾ with their ground state (8 atoms, 4×4×4 k-mesh, 8×8×8 k-mesh for the density and further k-points of its own for the field's response): 9.0 min on 16 vCPUs (Intel Xeon).", "Together these used 3.0 vCPU-hours."]}}